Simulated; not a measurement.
{"formula": "Ti5Rh", "space_group": "P4/mmm", "property": "magnetic moments under pressure", "method": {"name": "r²SCAN, from cells of slightly less and more volume with the shape and atoms relaxed, at 0 K", "program": "dft", "known_error": "In our tests of r²SCAN on three strongly magnetic metals, the net moment's fall with pressure was within 12% of the measured one in two of them, but three times too small in YFe₂, and in 29 crystals whose d ln m/d ln V was 1 or more, another meta-GGA found no magnetic order in half, and typically differed by a factor of two in the rest."}, "notes": ["The remaining notes are on the crystal's structure and ground state.", "r²SCAN can give a metal moments that are too large, or that the real one lacks, and can choose the wrong order."], "values": {"log_moment_slope_with_log_volume": 2.6, "hydrostatic_bulk_modulus_GPa": 127}, "structure": {"cell": {"a": 3.04, "c": 10.659}, "sites": [["Ti", "1a", 0, 0, 0], ["Ti", "2g", 0, 0, 0.3512], ["Ti", "2h", 0.5, 0.5, 0.1825], ["Rh", "1d", 0.5, 0.5, 0.5]], "relaxed_in": "r²SCAN", "starting_structure": "a calculated one from the Alexandria database"}, "ground_state": {"method": "r²SCAN", "program": "dft", "energy_above_hull_meV_per_atom": 50, "magnetic_order": "antiferromagnetic"}, "notes_on_the_results": {"notes": ["With 2% less and more volume (steps of 0.02 in ln V), and the shape and atoms relaxed, in the same magnetic order, the pressure changes by +2.63 and −2.45 GPa, which is a bulk modulus of 127 GPa. Each 1% of volume changes a by 0.23% and c by 0.54%.", "The integral of the spin density's size, which is 0.32 μB per atom, changes by −5.31% when squeezed and by +5.08% when stretched, so d ln m/d ln V is 2.60."]}, "run_times": {"this_property": ["r²SCAN relaxation in a fixed cell, 5 runs (12 atoms, 512 k-points, spin-polarised): from 29 s (3 steps) to 80 s (4 steps) on 16 vCPUs, summing to 4.2 min."]}}